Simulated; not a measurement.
{"formula": "Rb2NbBr4Cl2", "space_group": "I4/mmm", "property": "refractive index and optical absorption", "method": {"name": "r²SCAN+rVV10 by independent particles, moved to HSE06's gap, without excitons, local fields, phonons or spin–orbit coupling", "program": "dft", "known_error": "We have no test on magnets, and in our tests on 54 other crystals with direct gaps over 1.2 eV, it missed the refractive index measured below the gap by 3% on average."}, "notes": ["The onsets share the error of HSE06's gap. In our one test on a magnet of a 4d or 5d metal HSE06's gap was about 2 eV wider than the measured one, and in 44 magnetic insulators of 3d metals it missed by 0.7 eV on average.", "The remaining notes are on the crystal's structure and ground state.", "Without a U, the gap in r²SCAN+rVV10 of a compound with moments on an open d shell can be several times too narrow.", "r²SCAN+rVV10 can choose the wrong magnetic order, or give one to a crystal that really has none."], "caution": "Some of these results are doubtful; see the notes after them.", "structure": {"cell": {"a": 7.587, "c": 9.614}, "sites": [["Rb", "4d", 0, 0.5, 0.25], ["Nb", "2a", 0, 0, 0], ["Br", "8h", 0.2432, 0.2432, 0], ["Cl", "4e", 0, 0, 0.2462]], "relaxed_in": "r²SCAN+rVV10", "starting_structure": "a calculated one from the Alexandria database"}, "values": {"refractive_index_at_long_wavelengths": 1.91, "electronic_permittivity": 3.66, "refractive_index_at_589_nm": 1.98, "refractive_index_at_589_nm_by_polarisation": {"across c": 1.98, "along c": 1.99}, "birefringence_at_long_wavelengths": 0.018, "birefringence_at_589_nm": 0.026, "abbe_number": null, "onset_of_direct_absorption_at_1_per_μm_eV": 1.88, "onset_above_band_gap_eV": 0.26, "onset_of_direct_absorption_at_10_per_μm_eV": 3.02, "direct_absorption_at_589_nm_per_μm": 0.042, "efficiency_of_an_ideal_solar_cell_0.5_μm_thick_by_direct_absorption_percent": 4.5}, "ground_state": {"method": "r²SCAN+rVV10", "program": "dft", "energy_above_hull_meV_per_atom": 0, "magnetic_order": "antiferromagnetic"}, "notes_on_the_results": {"notes": ["Every transition is moved up by 1.11 eV, which makes the least direct gap 1.62 eV, as in HSE06. That is also its band gap.", "The transition across r²SCAN+rVV10's least direct gap is forbidden or nearly so: its Kane energy 2|p|²/m is under 0.01 eV. The first transition at that point whose mean Kane energy is 1 eV or more lies 2.73 eV higher.", "Some polarisation reaches 1 per μm at 1.86 eV, and each has done so by 2.98 eV. But they don't all reach it at once until 3.75 eV. By axis, it is first reached at 1.88 eV across c and 1.89 eV along c.", "Up to 9 eV, the mean ε₂, smoothed by 0.1 eV, has peaks of 0.61 at 3.0 eV, 3.1 at 4.1 eV and 3.6 at 6.6 eV.", "Light of 589 nm lies above the direct gap, so the index there is the real part of a complex one, which we haven't tested and which can change fast with the wavelength. The mean index rises by 0.0502 from 656 to 486 nm, for an Abbe number of 19.6, which doesn't count, since the crystal absorbs at or near those wavelengths.", "Sunlight (AM1.5G) offers 24.7 mA/cm² above the band gap of 1.62 eV, of which a film 500 nm thick on a mirror, with no reflection at its front, absorbs 3.8. With only the radiative loss of a perfect absorber with that gap, a film's efficiency would be 4.5%. That is as uncertain as the absorption near the edge.", "The shift exceeds the gap that it corrects, so the strength of the absorption near the edge is uncertain. Where that absorption is strong, the index is uncertain too, even at long wavelengths. In a magnet one shift for all transitions is crude, and those within an ion's own shell, which colour many such crystals, are missing.", "The order of its spins splits polarisations that the given structure makes alike, so the spread of the onsets is unsure, and the birefringence may owe something to that order."]}, "run_times": {"this_property": ["HSE06 single point with band energies (18 atoms, 16 k-points, bands at 5 k-points, spin-polarised): 58 s on 16 vCPUs (Intel Xeon).", "r²SCAN+rVV10 single point with independent-particle optics (18 atoms, 72 k-points, 36-point k-mesh for the optics, 180 bands, k·p interpolation between the k-points, spin-polarised): 75 s on 16 vCPUs (Intel Xeon).", "r²SCAN+rVV10 single point with independent-particle optics (18 atoms, 72 k-points, 1 k-point for the optics, 39 empty bands, spin-polarised): 26 s on 16 vCPUs (Intel Xeon).", "Together these used 42 vCPU-minutes."]}}